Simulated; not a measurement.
{"formula": "Ag2AuZn3", "space_group": "Fmmm", "property": "electric field gradients and quadrupole couplings", "method": {"name": "r²SCAN", "program": "dft", "known_error": "These runs use's own PAW data, which differ from the ground state's."}, "notes": ["The gradients are for atoms at rest. Vzz is the tensor's principal value of largest size. A coupling is the size of eQVzz/h, for the isotope's tabulated quadrupole moment Q (Stone, IAEA, INDC(NDS)-0833, 2021). A site's number counts its element's sites in the structure's order.", "Spin–orbit coupling is left out, which can move the gradients at and beside Au. In our tests it moved some heavy elements' by next to nothing, and Bi's in Bi₂Se₃ by over half."], "caution": "Some of these results are doubtful; see the notes after them.", "structure": {"cell": {"a": 5.585, "b": 8.845, "c": 15.37}, "sites": [["Ag", "8f", 0.25, 0.25, 0.25], ["Ag", "8g", 0.2449, 0, 0], ["Au", "8i", 0, 0, 0.3351], ["Zn", "8i", 0, 0, 0.1672], ["Zn", "16m", 0, 0.2484, 0.0822]], "relaxed_in": "r²SCAN", "starting_structure": "a calculated one from the Alexandria database"}, "values": {"sites": {"Ag1": {"Vzz_1e21_V_per_m2": 3.44, "asymmetry": 0.87}, "Ag2": {"Vzz_1e21_V_per_m2": 3.14, "asymmetry": 0.79}, "Au": {"Vzz_1e21_V_per_m2": 8.55, "asymmetry": 0.36, "Vzz_axis": "along a (towards a neighbouring Zn)", "isotope": "197Au", "quadrupole_coupling_size_MHz": 113, "highest_NQR_line_MHz": 57.7}, "Zn1": {"Vzz_1e21_V_per_m2": -2.06, "asymmetry": 0.05, "isotope": "67Zn", "quadrupole_coupling_size_MHz": 6.09, "highest_NQR_line_MHz": 1.82}, "Zn2": {"Vzz_1e21_V_per_m2": -3.84, "asymmetry": 0.93, "isotope": "67Zn", "quadrupole_coupling_size_MHz": 11.3, "highest_NQR_line_MHz": 3.03}}}, "ground_state": {"method": "r²SCAN", "program": "dft", "energy_above_hull_meV_per_atom": 42, "magnetic_order": "none"}, "notes_on_the_results": {"notes": ["At Au, a coarser mesh of k-points changes the gradient by 7%.", "By Löwdin's projections in the DFT code, Au's d orbitals hold 9.79 electrons, and dxy + dx²−y² − (dxz + dyz)/2 − dz² is −0.02, with z along the axis of Vzz. These counts move charge from anions to cations, so they compare only between sites with like neighbours, and to about 0.03 electron. A positive imbalance makes Vzz more positive, but uneven p orbitals, which aren't counted, often outweigh it.", "The gradient at Au is less sure than the known error says. Those of linear gold(I) were 11 to 38% too small, and those of square-planar gold(III) up to 1.9 mm/s off, most of all where the measured one is near zero.", "At Ag1, Ag2, Zn1 and Zn2, a coarser mesh of k-points may change the gradient by up to a quarter, or by 0.04 × 10²¹ V/m² where it is small.", "Where the asymmetry is near 1, Vzz's sign and axis say little."]}, "run_times": {"this_property": ["r²SCAN single point with electric field gradients (12 atoms, 1,080 k-points): 42 s on 4 vCPUs (Intel Xeon).", "r²SCAN single point with electric field gradients on a coarser k-mesh as a check (12 atoms, 480 k-points): 32 s on 4 vCPUs (Intel Xeon).", "r²SCAN single point (12 atoms, 480 k-points): 22 s on 16 vCPUs (AMD EPYC).", "Together these used 11 vCPU-minutes."]}}